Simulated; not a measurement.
{"formula": "Mg2Ni3Si", "space_group": "R-3m", "property": "orbital make-up of the electronic states", "method": {"name": "r²SCAN, with Löwdin's projections of the states", "program": "our DFT code", "known_error": "In our tests on 61 crystals, our DFT code and VASP agreed within 0.05 eV on a centre and 1 point on a share nine times in ten, but another choice of orbitals often changes a share by 10 to 60% of itself, and typically moves a centre by 0.1 eV, or by 0.3 for an early metal's d and 0.7 for a metal's p."}, "notes": ["Our DFT code projects the states on free atoms' orbitals, made orthogonal by Löwdin's method, and our own script averages over energy, so counts and shares are approximate.", "A shell's centre is the mean energy of the middle 80% of its filled states, over all its element's atoms, and its marks are the means around their 10% and 90% points. Its count includes its share of the bonds, so a formally empty shell has one too.", "Energies are from the Fermi level, and states are counted down to −12 eV, or −17 for Si 3p. A shell may have gaps between its marks, so its centre is a mean and needn't be a level. Weight in a distant band can pull a mark far out, and the centre too.", "Densities of states are of both spins, and are converged to about 5%, except beside narrow peaks and in dips. Those at the Fermi level are averaged over about 0.1 eV, so beside a steep edge they take in its tail.", "The rest of the states lies in shells that aren't named, such as most elements' outer s, or in no orbital, as between the atoms. Most metals' empty p shells aren't projected on, so their neighbours' counts and shares take in part of that weight."], "structure": {"cell": {"a": 4.947, "c": 10.98}, "sites": [["Mg", "6c", 0, 0, 0.3747], ["Ni", "9d", 0.5, 0, 0.5], ["Si", "3a", 0, 0, 0]], "relaxed_in": "r²SCAN", "starting_structure": "a calculated one from the Materials Project"}, "values": {"filled_shells": {"Ni 3d": {"electrons_per_atom": 9.0, "centre_eV": -2.01, "lower_mark_eV": -3.6, "upper_mark_eV": -0.8}, "Si 3p": {"electrons_per_atom": 3.5, "centre_eV": -4.34, "lower_mark_eV": -6.4, "upper_mark_eV": -1.2}}, "states_at_the_fermi_level_per_eV_per_atom": 0.37, "mean_states_per_eV_per_atom_in_ranges_from_the_fermi_level": {"−1.5 to 0 eV": 1.13, "−0.3 to 0 eV": 0.45, "0 to 0.3 eV": 0.29, "0 to 1.5 eV": 0.34}, "shares_at_the_fermi_level_percent": {"Ni 3d": 62, "Si 3p": 17, "the rest": 21}, "states_at_the_fermi_level_per_eV_per_atom_of_its_element": {"Ni 3d": 0.46, "Si 3p": 0.37}}, "ground_state": {"method": "r²SCAN", "program": "our DFT code", "energy_above_hull_meV_per_atom": 0, "magnetic_order": "none"}, "notes_on_the_results": {"notes": ["Within 1.5 eV of the Fermi level the density of states, per eV and atom and averaged over about 0.1 eV, is highest (2.16) at −1.15 eV. It stays above half of that from −2.93 to −0.78 eV. Within 1.5 eV of the Fermi level it is lowest (0.23) at +1.05 eV."]}, "run_times": {"this_property": ["Our DFT code, r²SCAN single point with density of states (6 atoms, 9×9×9 k-mesh, 17×17×17 k-mesh for the density of states): 6 s on 16 vCPUs (AMD EPYC)."]}}